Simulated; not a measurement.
{"formula": "Ba3Sc2O6", "space_group": "I4/mmm", "property": "dielectric response", "method": {"name": "r²SCAN perturbation theory, at 0 K", "program": "dft", "known_error": "In our tests against measurements, in r²SCAN, electronic permittivities under 5, in transition metals' compounds, were typically 10% off (4 crystals), and static ones under 20 were 4% off (85, mostly measured at room temperature)."}, "notes": ["The indices and the reflectance, at normal incidence, hold well below the gap and above the vibrations, and the polarisability is by Clausius and Mossotti's relation. A single permittivity is a mean over directions, and the single index and the reflectance follow from the mean electronic permittivity. The principal indices are listed lowest first, and the birefringence is their spread.", "Tensors have x along a and y in the plane of a and b, and a Born tensor is that of the atom at its site's listed position, with a row for each direction of the field. An element's sites are numbered in the structure's order.", "The listed frequencies are harmonic, at Γ and transverse, with each degenerate set given once. Stability away from Γ wasn't calculated.", "The remaining notes are on the crystal's structure and ground state.", "The gap in r²SCAN is typically 20 to 30% too narrow, by our tests."], "structure": {"cell": {"a": 4.15, "c": 21.412}, "sites": [["Ba", "2a", 0, 0, 0], ["Ba", "4e", 0, 0, 0.1817], ["Sc", "4e", 0, 0, 0.3971], ["O", "4e", 0, 0, 0.3058], ["O", "8g", 0, 0.5, 0.0856]], "relaxed_in": "r²SCAN", "starting_structure": "a calculated one, made by putting other elements into a structure from the Materials Project or the Crystallography Open Database and relaxing it with the learned potential PET-OMat"}, "values": {"static_permittivity": 18.5, "electronic_permittivity": 3.99, "ionic_permittivity": 14.5, "refractive_index": 2.0, "principal_refractive_indices": [1.993, 1.993, 2.004], "birefringence": 0.012, "reflectance_below_the_gap": 0.111, "electronic_polarisability_Å3_per_formula_unit": 22.0, "static_permittivity_tensor": [[19.7, 0, 0], [0, 19.7, 0], [0, 0, 16.0]], "electronic_permittivity_tensor": [[3.97, 0, 0], [0, 3.97, 0], [0, 0, 4.02]], "born_charges_e": [{"site": "Ba1", "mean": 2.74, "tensor": [[2.33, 0, 0], [0, 2.33, 0], [0, 0, 3.55]]}, {"site": "Ba2", "mean": 2.6, "tensor": [[2.47, 0, 0], [0, 2.47, 0], [0, 0, 2.84]]}, {"site": "Sc", "mean": 3.5, "tensor": [[4.01, 0, 0], [0, 4.01, 0], [0, 0, 2.47]]}, {"site": "O1", "mean": -2.34, "tensor": [[-1.95, 0, 0], [0, -1.95, 0], [0, 0, -3.13]]}, {"site": "O2", "mean": -2.56, "tensor": [[-3.46, 0, 0], [0, -2.25, 0], [0, 0, -1.98]]}], "infrared_active_frequencies_cm-1": [87, 137, 148, 159, 215, 297, 395, 449, 598], "permittivity_that_each_adds": [1.09, 1.63, 4.48, 1.66, 0.03, 4.21, 0.41, 0.66, 0.29], "other_optical_frequencies_cm-1": [68, 131, 140, 196, 196, 229, 242, 304, 424, 450, 637], "highest_polar_longitudinal_frequency_cm-1": 681}, "ground_state": {"method": "r²SCAN", "program": "dft", "energy_above_hull_meV_per_atom": 0, "magnetic_order": "none"}, "notes_on_the_results": {"notes": ["Of the 14.5 that the ions add to the mean permittivity, 4.48 comes from the vibration at 148 cm⁻¹ (kinetic energy 56% O, 28% Ba and 17% Sc), 4.21 from that at 297 cm⁻¹ (51% O and 49% Sc) and 1.66 from that at 159 cm⁻¹ (64% Ba, 21% O and 15% Sc). The lowest vibration that adds 0.1 or more is at 87 cm⁻¹ (97% Ba), and adds 1.09. The polar vibrations' mean frequency, weighted by what each adds and taken over inverse squares, is 161 cm⁻¹.", "The lowest optical vibration's kinetic energy is 82% Ba and 11% Sc, and the highest one's 72% O and 27% Sc.", "The structure's symmetry forbids piezoelectricity."]}, "run_times": {"this_property": ["r²SCAN DFPT Γ-point phonons, permittivity and Born charges with their ground state (11 atoms, 100 k-points): 2.2 min on 16 vCPUs (AMD EPYC)."]}}